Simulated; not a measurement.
{"formula": "CrIr5P", "space_group": "P4/mmm", "property": "Mössbauer parameters", "of": {"nucleus": "193Ir"}, "method": {"name": "r²SCAN", "program": "dft", "known_error": "These runs use the DFT code's usual PAW data, as the ground state did."}, "notes": ["The hyperfine field rests on the calculated magnetic order, leaves out its orbital and dipolar parts, which can be as large, and isn't given as a value. It has hardly been tested at this nucleus, and may be several times off.", "Spin–orbit coupling is left out, which can move the gradients at and beside Ir. In our tests it moved some heavy elements' by next to nothing, and Bi's in Bi₂Se₃ by over half.", "The gradients are those of the magnetic state, whose order, uneven filling of the orbitals or slight distortion can give a site a gradient or an asymmetry that the structure's symmetry forbids.", "The line was fitted to shifts from −2.26 to +0.26 mm/s, so one outside that range may be further off.", "The remaining notes are on the crystal's structure and ground state.", "r²SCAN puts the magnetic metals Cr, Fe and Co too low in energy beside many of their compounds, so one that has been made can seem unstable, most of all where that element is among its competing phases.", "r²SCAN can give a metal moments that are too large, or that the real one lacks, and can choose the wrong order."], "values": {"sites": {"Ir1": {"isomer_shift_mm_per_s": 0.29, "quadrupole_splitting_mm_per_s": -2.39, "Vzz_1e21_V_per_m2": -15.5, "asymmetry": 0, "Vzz_axis": "along c", "contact_hyperfine_field_T": null}, "Ir2": {"isomer_shift_mm_per_s": 0.0, "quadrupole_splitting_mm_per_s": -1.08, "Vzz_1e21_V_per_m2": -6.61, "asymmetry": 0.6, "Vzz_axis": "at right angles to c", "contact_hyperfine_field_T": null}}, "mean_isomer_shift_mm_per_s": 0.05}, "structure": {"cell": {"a": 3.87, "c": 6.56}, "sites": [["Cr", "1a", 0, 0, 0], ["Ir", "1c", 0.5, 0.5, 0], ["Ir", "4i", 0, 0.5, 0.2844], ["P", "1d", 0.5, 0.5, 0.5]], "relaxed_in": "r²SCAN", "starting_structure": "a calculated one from the Alexandria database"}, "ground_state": {"method": "r²SCAN", "program": "dft", "energy_above_hull_meV_per_atom": 83, "magnetic_order": "ferromagnetic"}, "notes_on_the_results": {"notes": ["The parameters are for atoms at rest. Velocities are for the γ ray of 73 keV. The splitting has the sign of eQVzz, for the ground level's tabulated quadrupole moment Q of +751 mb (Stone, IAEA, INDC(NDS)-0833, 2021). A site's number counts its element's sites in the structure's order.", "At Ir1 the calculation gives a contact hyperfine field of −30.2 T, counted as positive along the crystal's net spin moment.", "At Ir2 the calculation gives a contact hyperfine field of −36.2 T, counted as positive along the crystal's net spin moment.", "By Löwdin's projections in the DFT code, Ir1's d orbitals hold 7.90 electrons, and dxy + dx²−y² − (dxz + dyz)/2 − dz² is −0.12, with z along the axis of Vzz; Ir2's d orbitals hold 7.97 electrons, and dxy + dx²−y² − (dxz + dyz)/2 − dz² is +0.10, with z along the axis of Vzz. These counts move charge from anions to cations, so they compare only between sites with like neighbours, and to about 0.03 electron. A positive imbalance makes Vzz more positive, but uneven p orbitals, which aren't counted, often outweigh it.", "The isomer shift is against Ir metal, from the density at the nucleus by a straight line that is fitted to the measured shifts of 7 sites. So few sites make the known error itself unsure, and five of them are complex ions, which we calculated in salts of our own choice."]}, "run_times": {"this_property": ["r²SCAN single point with electric field gradients (7 atoms, 4,046 k-points, spin-polarised): 38 s on 16 vCPUs (Intel Xeon).", "r²SCAN single point with electric field gradients on a coarser k-mesh as a check (7 atoms, 1,960 k-points, spin-polarised): 63 s on 4 vCPUs (Intel Xeon).", "r²SCAN single point (7 atoms, 968 k-points, spin-polarised): 52 s on 4 vCPUs (Intel Xeon).", "Together these used 18 vCPU-minutes."]}}